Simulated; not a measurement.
{"fragment": "Co(CO)3(NO)", "formula": "CoC3NO4", "covered_by": "C2H5*, 3 in the cell, or 3.3 a nm²", "face": "CoAl(110)", "about": "Part of a network of reactions for the thermal atomic layer deposition of CoAl on itself. The slab was cut from the crystal at rev-vdW-DF2's lattice (a = 2.839 Å), and is 6.2 Å thick, with its lowest 50% of atoms held and Al and Co outermost. It's the face that NiAl and RhAl have lowest in rev-vdW-DF2, and its surface energy is 5% above that of CoAl's own lowest, (210), at the middle of the film's range of chemical potentials. In rev-vdW-DF2's tests of this slab with Cl, CO and an adatom, a finer k-mesh than the energies' moved an energy of adsorption by up to 0.02 eV (0.8%), a wider cell (where the site was the same) by 0.006 eV (0.3%), and more held layers by 0.04 eV (1.9%), where the percentages are of those energies' mean size. The clean slab has no moment in rev-vdW-DF2, but r²SCAN+rVV10 has a magnetic state that is 41 meV an atom lower, which isn't used.", "method": "Plane-wave PAW DFT in our DFT code. rev-vdW-DF2 made the structures and vibrations, from starts that learned potentials proposed, and r²SCAN+rVV10, optB88-vdW and RPBE are single points on those structures. optB88-vdW is close kin to rev-vdW-DF2, so their agreement shows little. RPBE has no dispersion, so it binds large fragments too weakly, to the slab and to each other. A star marks what is adsorbed. Energies are electronic, with no zero-point energy unless they say so. PET-MAD ran with D3 dispersion. The slab is Al32Co32, with its lowest 32 atoms held, in a cell of 0.91 nm² by 25 Å, with a dipole correction. Its k-mesh is 2×2 shifted for structures and 3×3 shifted for energies, which are extrapolated from a Gaussian smearing of 0.2 eV. Each energy had a search for lower electronic states. rev-vdW-DF2's also tested for a magnet, and the other methods have spin only where it found one. In a bond or a structure the slab's atoms are marked (s) and the layer's (l), and z is from the slab's highest atom under the layer alone. Atoms count as bonded within 1.22 times the sum of their covalent radii plus 0.1 Å, and hollows of different stacking aren't told apart. Wavenumbers are with the slab held still, so by the reduced mass the stretch of a bond to one of its atoms is too low, by up to about half where that atom is much the lighter. The layer is held still too, so the stretch of a heavy atom's bond to one of its light atoms can be several times too low. The layer's copies are spectators, and whatever the equation names is added to them. Every structure has that same count, which stay whole on the slab but are arranged anew, and its energy is taken against the layer alone, as its own search arranged it, which needn't be the lowest way. What is added can squeeze the spectators into the rest of a small cell, which can cost more than on a wide face at this coverage. Only a metal atom that is added, bare or in a complex, may bond to spectators, and not if one of its ligands is their like. Any other bond to one counts as another species, and so as another step. Whether such a layer would form, or last at a process's temperature, isn't tested here.", "the_layer_alone_in_rev-vdW-DF2": {"copies_by_their_bonds": {"C to 1 Al and 2 Co; H to 1 Co": 2, "C to 1 Al and 2 Co": 1}}, "known_errors": ["Against 9 binding energies of H, O and small molecules on Ru, Rh and Ir, derived from measurements, the mean absolute error was 0.33 eV (29% of the mean size) in rev-vdW-DF2, 0.49 (43%) in r²SCAN+rVV10, 0.33 (29%) in optB88-vdW and 0.29 (25%) in RPBE. In rev-vdW-DF2, all of them were too strong. RPBE's error is mostly that of NH₃ and two alkanes, which it binds too weakly or not at all. In rev-vdW-DF2, 7 differences between them of over 0.2 eV (0.61 on average) were 25% off, and 100% had the right sign. So rev-vdW-DF2 missed our pass mark (0.2 eV and 25%, with differences under 50% off and 85% right in sign). Trends between faces are barely tested. No measured case had a halogen, a precursor or a large ligand, or was on Mo or a compound.", "In all 26 whole reactions that were checked against tabulated enthalpies (of metal halides, carbonyls and RuO₄), all four methods put the way from the gaseous precursor to the film too far uphill, by a mean 1.6 to 1.9 eV a molecule (47% to 57% of the mean size). Their spread doesn't show this error, and how it's shared among the steps is unknown.", "That check is of clean faces. Among spectators only two values were checked, water's binding among O on Ru and CO's barrier to burning among O on Rh (with 0.44 of a layer, against the measured 0.5), and the mean absolute error was 0.18 eV (20% of the mean size) in rev-vdW-DF2, 0.33 (37%) in r²SCAN+rVV10, 0.18 (21%) in optB88-vdW and 0.27 (30%) in RPBE. These are too few for a pass.", "A lower arrangement may exist. A fragment that is no step's reactant has seldom had such a start.", "Of 161 random states and tops on covered faces, a search twice as long from another seed found one lower by over 0.1 eV for 29 (18%), by 1.12 eV at most, and only a higher one for 25. It found one for 1 of the 2 that had none.", "In 14 random cases with no spin in the narrower cells, VASP's r²SCAN+rVV10 gave the saddles' heights over their two ends within 0.008 eV of this program's on average (1.0% of their mean size), and 0.04 eV at worst."], "search": "The learned potential PET-MAD relaxed 56 starts, and then 32 changes to the lowest. The starts brought the free molecule down onto the layer or into a hole in it, or took its poses from the clean face, so a lower form may lie behind a barrier. Some were set aside, as it broke up (1 start). Another learned potential relaxed the lowest again. DFT relaxed 5 of the proposed structures.", "reaction": "Co(CO)3(NO)(g) → Co(CO)3(NO)*", "its_energy_eV": {"covered": {"rev-vdW-DF2": -3.08, "r²SCAN+rVV10": -3.7, "optB88-vdW": -3.28, "RPBE": -1.03, "range": "2.67 eV, 96% of their mean size (0.62 eV without RPBE)", "signs": "agree"}}, "entrance": "PET-MAD pressed the molecule through the layer onto the slab and lifted it off in several ways, and DFT relaxed only the highest point of the lowest one or two, with the height of its centre held and springs that keep its bonds from stretching far, which can raise it. A point whose layer then moved by over 0.8 Å is passed over, so the easiest way in may be lower. It lay 4.9 Å from the slab, and at -0.25 eV against the free molecule in rev-vdW-DF2. So no clear barrier over the gas was seen, but the potential may hide one further in.", "in_rev-vdW-DF2": {"bonded": "Co to 1 Al and 2 Co; C to 1 Co; N to 2 Al and 1 Co; O to 1 Al and 1 Co", "bonds_to_the_slab_Å": {"Co1–Co(s)": [2.46, 2.74], "Co1–Al(s)": [2.74], "C2–Co(s)": [1.81], "N8–Co(s)": [1.85], "N8–Al(s)": [1.85, 2.42], "O9–Al(s)": [1.83], "O9–Co(s)": [2.17]}, "own_bonds_Å": {"Co1–C2": 2.09, "C2–O3": 1.19, "Co1–C4": 1.75, "C4–O5": 1.16, "Co1–C6": 1.75, "C6–O7": 1.15, "Co1–N8": 1.88, "N8–O9": 1.52}, "bader_charge_e": -2.24, "bader_charges_e": {"Co1": 0.54, "C2": 0.67, "O3": -1.14, "C4": 0.8, "O5": -1.13, "C6": 0.97, "O7": -1.11, "N8": -0.94, "O9": -0.9}, "work_function_eV": {"the_layer_alone": 3.85, "with_it": 4.76}, "moment_of_the_cell_μB": 0.26, "wavenumbers_cm-1": "44 60 74 101 106 115 130 173 214 228 333 356 391 409 418 461 478 500 520 533 569 579 622 735 1742 1928 2015", "to_the_nearest_spectators_Å": ["O3–H(l) 2.43", "O3–H(l) 2.64", "O9–C(l) 2.66"], "structure_Å": "Co1 0.00 0.00 2.05; C2 1.47 1.47 1.80; O3 1.97 1.96 2.76; C4 -1.19 1.08 2.75; O5 -1.91 1.73 3.38; C6 0.52 -0.63 3.60; O7 0.84 -1.07 4.61; N8 0.87 -1.36 1.09; O9 1.13 -2.81 1.42; Al(s) -1.30 1.29 0.00; Co(s) 1.21 1.39 0.01; Co(s) -0.42 -0.97 -0.18; Al(s) 2.26 -0.97 -0.08; Al(s) 0.21 -3.38 -0.05; Co(s) 2.71 -3.49 0.10; H(l) 3.91 0.51 2.66; H(l) 3.02 4.19 1.80; C(l) 3.00 -4.66 1.85"}, "notes": ["So that value says nothing of the layer's effect, and isn't given."], "doubts": ["Some of these results are doubtful; see the notes after them."], "notes_on_the_results": {"doubts": ["Co(CO)3(NO)* has a moment, but r²SCAN+rVV10 would make the whole slab a magnet. So that method ran without spin, and its energy includes rev-vdW-DF2's change with spin, of -0.00 eV."]}, "run_times": ["a search for a fragment's layers with the learned potential PET-MAD (134 atoms): 3,899 s on 16 vCPUs (AMD EPYC).", "anneals by molecular dynamics, and relaxations with a learned potential, and not DFT (85 atoms): 117 s on one shared H100.", "relaxations with a learned potential, and not DFT, 2 runs (85 to 94 atoms): 2 s each on one shared H100.", "rev-vdW-DF2 relaxation of a slab in our DFT code, 10 runs (85 to 94 atoms): 70 to 1,630 s each on 16 vCPUs (AMD EPYC, Intel Xeon).", "rev-vdW-DF2 single point on a slab in our DFT code, with a search for lower electronic states, 7 runs (85 to 94 atoms): 16 to 960 s each on 16 vCPUs (AMD EPYC, Intel Xeon).", "a search for a fragment's poses with the learned potential PET-MAD (73 atoms): 1,857 s on 16 vCPUs (AMD EPYC).", "a search for a fragment's poses among spectators with the learned potential PET-MAD (94 atoms): 726 s on 16 vCPUs (AMD EPYC).", "r²SCAN+rVV10 single point on a slab in our DFT code, with a search for lower electronic states, 4 runs (85 to 94 atoms): 111 to 176 s each on 16 vCPUs (AMD EPYC, Intel Xeon).", "optB88-vdW single point on a slab in our DFT code, with a search for lower electronic states, 4 runs (85 to 94 atoms): 44 to 635 s each on 16 vCPUs (AMD EPYC, Intel Xeon).", "RPBE single point on a slab in our DFT code, with a search for lower electronic states, 4 runs (85 to 94 atoms): 28 to 709 s each on 16 vCPUs (AMD EPYC).", "rev-vdW-DF2 force constants of an adsorbate by finite differences in our DFT code, 2 runs (94 atoms): 494 to 819 s each on 16 vCPUs (AMD EPYC).", "rev-vdW-DF2 relaxation with a molecule's height held in our DFT code, with the learned potential PET-MAD choosing the steps, 2 runs (94 atoms): 179 to 181 s each on 16 vCPUs (AMD EPYC)."]}